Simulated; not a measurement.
{"formula": "C12H8MnN2O4", "space_group": "C2/c", "property": "band gap", "method": {"name": "HSE06, without phonons or spin–orbit coupling", "program": "dft", "known_error": "In our tests on eight chalcogenides of divalent manganese, HSE06 missed the measured gap by 0.3 eV on average, and was about 1 eV too narrow in the one oxide."}, "notes": ["Excitations within a partly filled d shell can absorb light far below this gap.", "Coordinates of k are in the reciprocal axes of the conventional cell.", "The remaining notes are on the crystal's structure and ground state.", "r²SCAN+rVV10 can choose the wrong magnetic order, or give one to a crystal that really has none."], "caution": "The crystal's structure or ground state is in some doubt; see the notes after the results.", "values": {"band_gap_eV": 3.23, "gap_type": "indirect, but nearly direct", "valence_top_at": "zone-boundary point k = (0.5, 0.5, −0.5)", "conduction_bottom_at": "zone-boundary point k = (1, 0, 0)", "least_direct_gap_eV": 3.24, "least_direct_gap_at": "zone-boundary point k = (1, 0, 0)"}, "structure": {"cell": {"a": 15.105, "b": 8.691, "c": 8.784, "beta": 115.67}, "sites": [["N", "8f", 0.0934, 0.2261, 0.1619], ["H", "8f", 0.0167, 0.1784, 0.5729], ["H", "8f", 0.0914, 0.0392, 0.8253], ["H", "8f", 0.2123, 0.2617, 0.3883], ["H", "8f", 0.2286, 0.4857, 0.9783], ["Mn", "4e", 0, 0.3836, 0.25], ["C", "8f", 0.0607, 0.1643, 0.0073], ["C", "8f", 0.1217, 0.0875, 0.9514], ["C", "8f", 0.1391, 0.3864, 0.6531], ["C", "8f", 0.1891, 0.2103, 0.2653], ["C", "8f", 0.2205, 0.0725, 0.0592], ["C", "8f", 0.2447, 0.3669, 0.7784], ["O", "8f", 0.0803, 0.4358, 0.7074], ["O", "8f", 0.1173, 0.3488, 0.5019]], "relaxed_in": "r²SCAN+rVV10", "starting_structure": "a measured one from the Crystallography Open Database"}, "ground_state": {"method": "r²SCAN+rVV10", "program": "dft", "energy_above_hull_meV_per_atom": 212, "band_gap_eV": 1.6, "magnetic_order": "antiferromagnetic"}, "notes_on_the_results": {"notes": ["The remaining notes are on the crystal's structure and ground state.", "Its volume ends 7% smaller and its cell's b ends 7% shorter than in the measured structure from which it began."]}, "run_times": {"this_property": ["HSE06 single point with band energies (54 atoms, 16 k-points, bands at 4 k-points, spin-polarised): 3.0 min on 16 vCPUs (AMD EPYC)."]}}